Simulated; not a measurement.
{"formula": "Ca3V10O25", "space_group": "P1", "property": "electric field gradients and quadrupole couplings", "method": {"name": "r²SCAN+U (U = 1 eV on V)", "program": "dft", "known_error": "In our tests on 74 crystals, none a known magnet or with a U, 83 quadrupole couplings lay typically 10% from the measured ones, but small ones can be far off, and in four salts with nearly degenerate d orbitals Fe's Mössbauer splittings were mostly 1.6 to 3 times too large."}, "notes": ["The gradients are for atoms at rest. Vzz is the tensor's principal value of largest size. A coupling is the size of eQVzz/h, for the isotope's tabulated quadrupole moment Q (Stone, IAEA, INDC(NDS)-0833, 2021). A site's number counts its element's sites in the structure's order.", "The gradients are those of the magnetic state, whose order, uneven filling of the orbitals or slight distortion can give a site a gradient or an asymmetry that the structure's symmetry forbids. Where it makes a site's atoms differ, the largest is given. An NQR line leaves out the hyperfine field of that order, which would split it.", "The remaining notes are on the crystal's structure and ground state.", "r²SCAN+U can choose the wrong magnetic order, or give one to a crystal that really has none.", "A U can give moments to a compound with one d electron that really has none, as it does the metal SrVO₃, and VO₂, whose ions really pair."], "caution": "Some of these results are doubtful; see the notes after them.", "values": {"sites": {"Ca1": {"Vzz_1e21_V_per_m2": 2.14, "asymmetry": 0.86, "isotope": "43Ca", "quadrupole_coupling_size_MHz": 2.11, "highest_NQR_line_MHz": 0.416}, "Ca2": {"Vzz_1e21_V_per_m2": -2.66, "asymmetry": 0.68, "isotope": "43Ca", "quadrupole_coupling_size_MHz": 2.62, "highest_NQR_line_MHz": 0.535}, "Ca3": {"Vzz_1e21_V_per_m2": 4.46, "asymmetry": 0.38, "isotope": "43Ca", "quadrupole_coupling_size_MHz": 4.4, "highest_NQR_line_MHz": 0.93}, "Ca4": {"Vzz_1e21_V_per_m2": 4.41, "asymmetry": 0.22, "isotope": "43Ca", "quadrupole_coupling_size_MHz": 4.35, "highest_NQR_line_MHz": 0.929}, "Ca5": {"Vzz_1e21_V_per_m2": 2.39, "asymmetry": 0.64, "isotope": "43Ca", "quadrupole_coupling_size_MHz": 2.36, "highest_NQR_line_MHz": 0.483}, "Ca6": {"Vzz_1e21_V_per_m2": 1.68, "asymmetry": 0.76, "isotope": "43Ca", "quadrupole_coupling_size_MHz": 1.66, "highest_NQR_line_MHz": 0.334}, "V1": {"Vzz_1e21_V_per_m2": 7.09, "asymmetry": 0.37, "Vzz_axis": "towards a neighbouring O", "isotope": "51V", "quadrupole_coupling_size_MHz": 8.91, "highest_NQR_line_MHz": 1.88}, "V2": {"Vzz_1e21_V_per_m2": 4.89, "asymmetry": 0.14, "Vzz_axis": "at 24° to its shortest bond (to O)", "isotope": "51V", "quadrupole_coupling_size_MHz": 6.15, "highest_NQR_line_MHz": 1.32}, "V3": {"Vzz_1e21_V_per_m2": 7.54, "asymmetry": 0.4, "Vzz_axis": "towards a neighbouring O", "isotope": "51V", "quadrupole_coupling_size_MHz": 9.48, "highest_NQR_line_MHz": 2.0}, "V4": {"Vzz_1e21_V_per_m2": 9.19, "asymmetry": 0.23, "Vzz_axis": "towards a neighbouring O", "isotope": "51V", "quadrupole_coupling_size_MHz": 11.6, "highest_NQR_line_MHz": 2.46}, "V5": {"Vzz_1e21_V_per_m2": 8.6, "asymmetry": 0.11, "Vzz_axis": "towards a neighbouring O", "isotope": "51V", "quadrupole_coupling_size_MHz": 10.8, "highest_NQR_line_MHz": 2.31}, "V6": {"Vzz_1e21_V_per_m2": 6.28, "asymmetry": 0.35, "Vzz_axis": "towards a neighbouring O", "isotope": "51V", "quadrupole_coupling_size_MHz": 7.89, "highest_NQR_line_MHz": 1.67}, "V7": {"Vzz_1e21_V_per_m2": -3.29, "asymmetry": 0.79, "Vzz_axis": "at 59° to its shortest bond (to O)", "isotope": "51V", "quadrupole_coupling_size_MHz": 4.14, "highest_NQR_line_MHz": 0.828}, "V8": {"Vzz_1e21_V_per_m2": 7.39, "asymmetry": 0.38, "Vzz_axis": "at 17° to its shortest bond (to O)", "isotope": "51V", "quadrupole_coupling_size_MHz": 9.3, "highest_NQR_line_MHz": 1.96}, "V9": {"Vzz_1e21_V_per_m2": 7.48, "asymmetry": 0.36, "Vzz_axis": "at 15° to its shortest bond (to O)", "isotope": "51V", "quadrupole_coupling_size_MHz": 9.41, "highest_NQR_line_MHz": 1.99}, "V10": {"Vzz_1e21_V_per_m2": 4.13, "asymmetry": 0.41, "Vzz_axis": "at 27° to its shortest bond (to O)", "isotope": "51V", "quadrupole_coupling_size_MHz": 5.19, "highest_NQR_line_MHz": 1.09}, "V11": {"Vzz_1e21_V_per_m2": 4.13, "asymmetry": 0.28, "Vzz_axis": "at 30° to its shortest bond (to O)", "isotope": "51V", "quadrupole_coupling_size_MHz": 5.19, "highest_NQR_line_MHz": 1.1}, "V12": {"Vzz_1e21_V_per_m2": 5.68, "asymmetry": 0.44, "Vzz_axis": "towards a neighbouring O", "isotope": "51V", "quadrupole_coupling_size_MHz": 7.14, "highest_NQR_line_MHz": 1.5}, "V13": {"Vzz_1e21_V_per_m2": 7.88, "asymmetry": 0.47, "Vzz_axis": "towards a neighbouring O", "isotope": "51V", "quadrupole_coupling_size_MHz": 9.91, "highest_NQR_line_MHz": 2.07}, "V14": {"Vzz_1e21_V_per_m2": 7.63, "asymmetry": 0.31, "Vzz_axis": "towards a neighbouring O", "isotope": "51V", "quadrupole_coupling_size_MHz": 9.59, "highest_NQR_line_MHz": 2.03}, "V15": {"Vzz_1e21_V_per_m2": 3.2, "asymmetry": 0.52, "Vzz_axis": "towards a neighbouring O", "isotope": "51V", "quadrupole_coupling_size_MHz": 4.03, "highest_NQR_line_MHz": 0.839}, "V16": {"Vzz_1e21_V_per_m2": 5.89, "asymmetry": 0.27, "Vzz_axis": "at 24° to its shortest bond (to O)", "isotope": "51V", "quadrupole_coupling_size_MHz": 7.41, "highest_NQR_line_MHz": 1.58}, "V17": {"Vzz_1e21_V_per_m2": 9.24, "asymmetry": 0.03, "Vzz_axis": "towards a neighbouring O", "isotope": "51V", "quadrupole_coupling_size_MHz": 11.6, "highest_NQR_line_MHz": 2.49}, "V18": {"Vzz_1e21_V_per_m2": 3.45, "asymmetry": 0.95, "Vzz_axis": "at 85° to its shortest bond (to O)", "isotope": "51V", "quadrupole_coupling_size_MHz": 4.33, "highest_NQR_line_MHz": 0.838}, "V19": {"Vzz_1e21_V_per_m2": 3.22, "asymmetry": 0.96, "Vzz_axis": "at 79° to its shortest bond (to O)", "isotope": "51V", "quadrupole_coupling_size_MHz": 4.05, "highest_NQR_line_MHz": 0.781}, "V20": {"Vzz_1e21_V_per_m2": 6.13, "asymmetry": 0.09, "Vzz_axis": "towards a neighbouring O", "isotope": "51V", "quadrupole_coupling_size_MHz": 7.71, "highest_NQR_line_MHz": 1.65}, "O1": {"Vzz_1e21_V_per_m2": -1.79, "asymmetry": 0.55, "isotope": "17O", "quadrupole_coupling_size_MHz": 1.11, "highest_NQR_line_MHz": 0.316}, "O2": {"Vzz_1e21_V_per_m2": 2.55, "asymmetry": 0.46, "isotope": "17O", "quadrupole_coupling_size_MHz": 1.58, "highest_NQR_line_MHz": 0.457}, "O3": {"Vzz_1e21_V_per_m2": 0.82, "asymmetry": 0.92, "isotope": "17O", "quadrupole_coupling_size_MHz": 0.508, "highest_NQR_line_MHz": 0.136}, "O4": {"Vzz_1e21_V_per_m2": 4.15, "asymmetry": 0.89, "isotope": "17O", "quadrupole_coupling_size_MHz": 2.57, "highest_NQR_line_MHz": 0.692}, "O5": {"Vzz_1e21_V_per_m2": -3.08, "asymmetry": 0.44, "isotope": "17O", "quadrupole_coupling_size_MHz": 1.91, "highest_NQR_line_MHz": 0.552}, "O6": {"Vzz_1e21_V_per_m2": -3.55, "asymmetry": 0.13, "isotope": "17O", "quadrupole_coupling_size_MHz": 2.19, "highest_NQR_line_MHz": 0.656}, "O7": {"Vzz_1e21_V_per_m2": 0.67, "asymmetry": 0.4, "isotope": "17O", "quadrupole_coupling_size_MHz": 0.415, "highest_NQR_line_MHz": 0.121}, "O8": {"Vzz_1e21_V_per_m2": -4.22, "asymmetry": 0.83, "isotope": "17O", "quadrupole_coupling_size_MHz": 2.61, "highest_NQR_line_MHz": 0.71}, "O9": {"Vzz_1e21_V_per_m2": 2.79, "asymmetry": 0.48, "isotope": "17O", "quadrupole_coupling_size_MHz": 1.73, "highest_NQR_line_MHz": 0.497}, "O10": {"Vzz_1e21_V_per_m2": 0.78, "asymmetry": 0.48, "isotope": "17O", "quadrupole_coupling_size_MHz": 0.482, "highest_NQR_line_MHz": 0.139}, "O11": {"Vzz_1e21_V_per_m2": -0.53, "asymmetry": 0.62, "isotope": "17O", "quadrupole_coupling_size_MHz": 0.327, "highest_NQR_line_MHz": 0.092}, "O12": {"Vzz_1e21_V_per_m2": 3.72, "asymmetry": 0.31, "isotope": "17O", "quadrupole_coupling_size_MHz": 2.3, "highest_NQR_line_MHz": 0.678}, "O13": {"Vzz_1e21_V_per_m2": -4.68, "asymmetry": 0.88, "isotope": "17O", "quadrupole_coupling_size_MHz": 2.9, "highest_NQR_line_MHz": 0.782}, "O14": {"Vzz_1e21_V_per_m2": 0.48, "asymmetry": 0.83, "isotope": "17O", "quadrupole_coupling_size_MHz": 0.297, "highest_NQR_line_MHz": 0.081}, "O15": {"Vzz_1e21_V_per_m2": -3.17, "asymmetry": 0.47, "isotope": "17O", "quadrupole_coupling_size_MHz": 1.96, "highest_NQR_line_MHz": 0.566}, "O16": {"Vzz_1e21_V_per_m2": 0.71, "asymmetry": 0.95, "isotope": "17O", "quadrupole_coupling_size_MHz": 0.44, "highest_NQR_line_MHz": 0.117}, "O17": {"Vzz_1e21_V_per_m2": -4.47, "asymmetry": 0.89, "isotope": "17O", "quadrupole_coupling_size_MHz": 2.77, "highest_NQR_line_MHz": 0.745}, "O18": {"Vzz_1e21_V_per_m2": -3.3, "asymmetry": 0.26, "isotope": "17O", "quadrupole_coupling_size_MHz": 2.04, "highest_NQR_line_MHz": 0.604}, "O19": {"Vzz_1e21_V_per_m2": 2.98, "asymmetry": 0.68, "isotope": "17O", "quadrupole_coupling_size_MHz": 1.84, "highest_NQR_line_MHz": 0.514}, "O20": {"Vzz_1e21_V_per_m2": -0.78, "asymmetry": 0.42, "isotope": "17O", "quadrupole_coupling_size_MHz": 0.481, "highest_NQR_line_MHz": 0.14}, "O21": {"Vzz_1e21_V_per_m2": -0.72, "asymmetry": 0.9, "isotope": "17O", "quadrupole_coupling_size_MHz": 0.448, "highest_NQR_line_MHz": 0.121}, "O22": {"Vzz_1e21_V_per_m2": 3.23, "asymmetry": 0.62, "isotope": "17O", "quadrupole_coupling_size_MHz": 2.0, "highest_NQR_line_MHz": 0.563}, "O23": {"Vzz_1e21_V_per_m2": -3.41, "asymmetry": 0.46, "isotope": "17O", "quadrupole_coupling_size_MHz": 2.11, "highest_NQR_line_MHz": 0.61}, "O24": {"Vzz_1e21_V_per_m2": 4.14, "asymmetry": 0.89, "isotope": "17O", "quadrupole_coupling_size_MHz": 2.56, "highest_NQR_line_MHz": 0.69}, "O25": {"Vzz_1e21_V_per_m2": -3.74, "asymmetry": 0.2, "isotope": "17O", "quadrupole_coupling_size_MHz": 2.32, "highest_NQR_line_MHz": 0.689}, "O26": {"Vzz_1e21_V_per_m2": -0.7, "asymmetry": 0.94, "isotope": "17O", "quadrupole_coupling_size_MHz": 0.434, "highest_NQR_line_MHz": 0.116}, "O27": {"Vzz_1e21_V_per_m2": -1.54, "asymmetry": 0.35, "isotope": "17O", "quadrupole_coupling_size_MHz": 0.954, "highest_NQR_line_MHz": 0.28}, "O28": {"Vzz_1e21_V_per_m2": 5.03, "asymmetry": 0.91, "isotope": "17O", "quadrupole_coupling_size_MHz": 3.11, "highest_NQR_line_MHz": 0.835}, "O29": {"Vzz_1e21_V_per_m2": 3.36, "asymmetry": 0.23, "isotope": "17O", "quadrupole_coupling_size_MHz": 2.08, "highest_NQR_line_MHz": 0.617}, "O30": {"Vzz_1e21_V_per_m2": -0.7, "asymmetry": 0.66, "isotope": "17O", "quadrupole_coupling_size_MHz": 0.434, "highest_NQR_line_MHz": 0.121}, "O31": {"Vzz_1e21_V_per_m2": -0.38, "asymmetry": 0.88, "isotope": "17O", "quadrupole_coupling_size_MHz": 0.233, "highest_NQR_line_MHz": 0.063}, "O32": {"Vzz_1e21_V_per_m2": 2.96, "asymmetry": 0.57, "isotope": "17O", "quadrupole_coupling_size_MHz": 1.83, "highest_NQR_line_MHz": 0.519}, "O33": {"Vzz_1e21_V_per_m2": -4.38, "asymmetry": 0.88, "isotope": "17O", "quadrupole_coupling_size_MHz": 2.71, "highest_NQR_line_MHz": 0.731}, "O34": {"Vzz_1e21_V_per_m2": -3.34, "asymmetry": 0.21, "isotope": "17O", "quadrupole_coupling_size_MHz": 2.07, "highest_NQR_line_MHz": 0.615}, "O35": {"Vzz_1e21_V_per_m2": 0.73, "asymmetry": 0.61, "isotope": "17O", "quadrupole_coupling_size_MHz": 0.449, "highest_NQR_line_MHz": 0.127}, "O36": {"Vzz_1e21_V_per_m2": -3.36, "asymmetry": 0.53, "isotope": "17O", "quadrupole_coupling_size_MHz": 2.08, "highest_NQR_line_MHz": 0.596}, "O37": {"Vzz_1e21_V_per_m2": -5.03, "asymmetry": 0.97, "isotope": "17O", "quadrupole_coupling_size_MHz": 3.11, "highest_NQR_line_MHz": 0.828}, "O38": {"Vzz_1e21_V_per_m2": -0.54, "asymmetry": 0.98, "isotope": "17O", "quadrupole_coupling_size_MHz": 0.334, "highest_NQR_line_MHz": 0.089}, "O39": {"Vzz_1e21_V_per_m2": 3.71, "asymmetry": 0.4, "isotope": "17O", "quadrupole_coupling_size_MHz": 2.3, "highest_NQR_line_MHz": 0.669}, "O40": {"Vzz_1e21_V_per_m2": -1.34, "asymmetry": 0.75, "isotope": "17O", "quadrupole_coupling_size_MHz": 0.83, "highest_NQR_line_MHz": 0.229}, "O41": {"Vzz_1e21_V_per_m2": 0.7, "asymmetry": 0.58, "isotope": "17O", "quadrupole_coupling_size_MHz": 0.436, "highest_NQR_line_MHz": 0.124}, "O42": {"Vzz_1e21_V_per_m2": 2.82, "asymmetry": 0.77, "isotope": "17O", "quadrupole_coupling_size_MHz": 1.75, "highest_NQR_line_MHz": 0.48}, "O43": {"Vzz_1e21_V_per_m2": -5.07, "asymmetry": 0.98, "isotope": "17O", "quadrupole_coupling_size_MHz": 3.14, "highest_NQR_line_MHz": 0.833}, "O44": {"Vzz_1e21_V_per_m2": 1.06, "asymmetry": 0.78, "isotope": "17O", "quadrupole_coupling_size_MHz": 0.656, "highest_NQR_line_MHz": 0.18}, "O45": {"Vzz_1e21_V_per_m2": 2.98, "asymmetry": 0.89, "isotope": "17O", "quadrupole_coupling_size_MHz": 1.84, "highest_NQR_line_MHz": 0.496}, "O46": {"Vzz_1e21_V_per_m2": 0.39, "asymmetry": 0.97, "isotope": "17O", "quadrupole_coupling_size_MHz": 0.242, "highest_NQR_line_MHz": 0.064}, "O47": {"Vzz_1e21_V_per_m2": -2.74, "asymmetry": 0.89, "isotope": "17O", "quadrupole_coupling_size_MHz": 1.7, "highest_NQR_line_MHz": 0.457}, "O48": {"Vzz_1e21_V_per_m2": 4.63, "asymmetry": 0.89, "isotope": "17O", "quadrupole_coupling_size_MHz": 2.86, "highest_NQR_line_MHz": 0.771}, "O49": {"Vzz_1e21_V_per_m2": 3.42, "asymmetry": 0.59, "isotope": "17O", "quadrupole_coupling_size_MHz": 2.12, "highest_NQR_line_MHz": 0.599}, "O50": {"Vzz_1e21_V_per_m2": -0.97, "asymmetry": 0.9, "isotope": "17O", "quadrupole_coupling_size_MHz": 0.6, "highest_NQR_line_MHz": 0.161}}}, "structure": {"cell": {"a": 6.153, "b": 9.06, "c": 17.662, "alpha": 85.18, "beta": 87.86, "gamma": 78.31}, "sites": [["Ca", "1a", 0, 0, 0], ["Ca", "1a", 0.0647, 0.0142, 0.6962], ["Ca", "1a", 0.2379, 1.0208, 0.4987], ["Ca", "1a", 0.6296, -0.0147, 0.3941], ["Ca", "1a", 0.7915, -0.001, 0.203], ["Ca", "1a", 0.5301, 0.0034, 0.8423], ["V", "1a", 0.0689, 0.3481, 0.9048], ["V", "1a", 0.0729, 0.6636, 0.1253], ["V", "1a", 0.213, 0.3395, 0.3649], ["V", "1a", 0.1996, 0.6598, 0.5897], ["V", "1a", 0.2542, 0.3439, 0.7102], ["V", "1a", 0.2697, 0.6677, 0.9248], ["V", "1a", 0.4, 0.3438, 0.1642], ["V", "1a", 0.4121, 0.6602, 0.3875], ["V", "1a", 0.4563, 0.342, 0.5067], ["V", "1a", 0.4646, 0.6686, 0.7286], ["V", "1a", 0.6025, 0.3434, 0.9649], ["V", "1a", 0.6095, 0.663, 0.1845], ["V", "1a", 0.6635, 0.3508, 0.3026], ["V", "1a", 0.6561, 0.6649, 0.5278], ["V", "1a", 0.7865, 0.3443, 0.7685], ["V", "1a", 0.8005, 0.6665, 0.9839], ["V", "1a", 0.8658, 0.3433, 0.1027], ["V", "1a", 0.8798, 0.6424, 0.3272], ["V", "1a", 0.9892, 0.3589, 0.5661], ["V", "1a", 1.0015, 0.6615, 0.7882], ["O", "1a", 0.0425, 0.1642, 0.5828], ["O", "1a", 0.0803, 0.4056, 0.7989], ["O", "1a", 0.1676, 0.1637, 0.9123], ["O", "1a", 0.112, 0.6474, 1.0195], ["O", "1a", 0.1297, 0.4006, 0.1315], ["O", "1a", 0.1495, 0.6024, 0.3584], ["O", "1a", 0.1129, 0.8469, 0.5839], ["O", "1a", 0.1506, 0.3577, 0.4747], ["O", "1a", 0.1708, 0.6145, 0.6971], ["O", "1a", 0.2569, 0.8537, 0.9163], ["O", "1a", 0.2746, 0.1508, 0.3764], ["O", "1a", 0.2928, 0.3874, 0.602], ["O", "1a", 0.3081, 0.6346, 0.8199], ["O", "1a", 0.3255, 0.1601, 0.7365], ["O", "1a", 0.3333, 0.4078, 0.9346], ["O", "1a", 0.3325, 0.8455, 0.3886], ["O", "1a", 0.3595, 0.3708, 0.2676], ["O", "1a", 0.3425, 0.6094, 0.1545], ["O", "1a", 0.3759, 0.6101, 0.4973], ["O", "1a", 0.4121, 0.8552, 0.7326], ["O", "1a", 0.4554, 0.1613, 0.1697], ["O", "1a", 0.4919, 0.3932, 0.3973], ["O", "1a", 0.5203, 0.4035, 0.737], ["O", "1a", 0.5024, 0.6449, 0.6256], ["O", "1a", 0.5604, 0.6091, 0.9576], ["O", "1a", 0.5377, 0.157, 0.5053], ["O", "1a", 0.5436, 0.8452, 0.1762], ["O", "1a", 0.5602, 0.3688, 0.068], ["O", "1a", 0.5762, 0.6103, 0.2934], ["O", "1a", 0.5972, 0.8532, 0.5157], ["O", "1a", 0.6515, 0.1583, 0.961], ["O", "1a", 0.6938, 0.3946, 0.1932], ["O", "1a", 0.7176, 0.6418, 0.4196], ["O", "1a", 0.7184, 0.3998, 0.5365], ["O", "1a", 0.7474, 0.1624, 0.3092], ["O", "1a", 0.7317, 0.6083, 0.7585], ["O", "1a", 0.7592, 0.3766, 0.8721], ["O", "1a", 0.7384, 0.8511, 0.9639], ["O", "1a", 0.7781, 0.6189, 0.0888], ["O", "1a", 0.8291, 0.8365, 0.3125], ["O", "1a", 0.8046, 0.1574, 0.7795], ["O", "1a", 0.8972, 0.3889, 0.9959], ["O", "1a", 0.9191, 0.6341, 0.2152], ["O", "1a", 0.8999, 0.8468, 0.7808], ["O", "1a", 0.9236, 0.4152, 0.3319], ["O", "1a", 0.9377, 0.1565, 0.1084], ["O", "1a", 0.9456, 0.5868, 0.5622], ["O", "1a", 0.9496, 0.3594, 0.6791], ["O", "1a", 0.9809, 0.6142, 0.8974], ["O", "1a", 1.0214, 0.8523, 0.1174]], "relaxed_in": "r²SCAN+U (U = 1 eV on V)", "starting_structure": "a calculated one from the Materials Project"}, "ground_state": {"method": "r²SCAN+U", "program": "dft", "energy_above_hull_meV_per_atom": 56, "magnetic_order": "ferromagnetic", "kind_of_order_is_decided_in_this_method": false}, "notes_on_the_results": {"notes": ["By Löwdin's projections, V17's d orbitals hold 3.22 electrons, and dxy + dx²−y² − (dxz + dyz)/2 − dz² is +0.40, with z along the axis of Vzz; V4's d orbitals hold 3.20 electrons, and dxy + dx²−y² − (dxz + dyz)/2 − dz² is +0.44, with z along the axis of Vzz; V5's d orbitals hold 3.21 electrons, and dxy + dx²−y² − (dxz + dyz)/2 − dz² is +0.38, with z along the axis of Vzz. These counts move charge from anions to cations, so they compare only between sites with like neighbours, and to about 0.03 electron. A positive imbalance makes Vzz more positive, but uneven p orbitals, which aren't counted, often outweigh it.", "Where the asymmetry is near 1, Vzz's sign and axis say little.", "The remaining notes are on the crystal's structure and ground state.", "The crystal's relaxation moved far from the starting structure.", "The magnetic order is undecided, since the lowest states are too close to rank with confidence.", "The electrons with a U may settle in several states, and this is the lowest that a search found in this cell."]}, "run_times": {"this_property": ["r²SCAN+U single point with electric field gradients (76 atoms, 48 k-points, spin-polarised): 18 min on 16 vCPUs (AMD EPYC).", "r²SCAN+U single point (76 atoms, 48 k-points, spin-polarised): 40 min on 16 vCPUs (Intel Xeon).", "Together these used 15 vCPU-hours."]}}